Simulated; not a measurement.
{"formula": "TiNi5Al4", "space_group": "P4/mmm", "property": "a calculation that gave no result", "of": {"calculation": "magnetocrystalline anisotropy", "settings": {"functional": "r2SCAN", "self-consistent": false}}, "method": {"name": "magnetocrystalline anisotropy, for the crystal as relaxed in r²SCAN", "program": "dft"}, "notes": ["The remaining notes are on the crystal's structure and ground state.", "r²SCAN can give a metal moments that are too large, or that the real one lacks, and can choose the wrong order."], "caution": "The crystal's structure or ground state is in some doubt; see the notes after the results.", "structure": {"cell": {"a": 2.843, "c": 14.919}, "sites": [["Ti", "1a", 0, 0, 0], ["Ni", "1d", 0.5, 0.5, 0.5], ["Ni", "2h", 0.5, 0.5, 0.1136], ["Ni", "2h", 0.5, 0.5, 0.3069], ["Al", "2g", 0, 0, 0.2088], ["Al", "2g", 0, 0, 0.4034]], "relaxed_in": "r²SCAN", "starting_structure": "a calculated one from the Alexandria database"}, "ground_state": {"method": "r²SCAN", "program": "dft", "energy_above_hull_meV_per_atom": 45, "magnetic_order": "antiferromagnetic", "kind_of_order_is_decided_in_this_method": false}, "notes_on_the_results": {"notes": ["The anisotropy is not settled, since the spins' response to spin–orbit coupling could not be solved.", "The remaining notes are on the crystal's structure and ground state.", "The magnetic order is undecided, since the lowest states are too close to rank with confidence."]}, "run_times": {"this_calculation": ["r²SCAN single point with force-theorem magnetic anisotropy, stopped by an error (20 atoms, 162 k-points, spin-polarised): 76 s on 16 vCPUs (AMD EPYC)."]}}